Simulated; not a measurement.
{"formula": "Sr2Pd5Au12", "space_group": "R-3m", "property": "Mössbauer parameters", "of": {"nucleus": "197Au"}, "method": {"name": "r²SCAN", "program": "dft", "known_error": "Those of linear gold(I) were 11 to 38% too small, and those of square-planar gold(III) up to 1.9 mm/s off, most of all where the measured one is near zero."}, "notes": ["Spin–orbit coupling is left out, which can move the gradients at and beside Au. In our tests it moved some heavy elements' by next to nothing, and Bi's in Bi₂Se₃ by over half."], "structure": {"cell": {"a": 9.517, "c": 13.848}, "sites": [["Sr", "6c", 0, 0, 0.3331], ["Pd", "6c", 0, 0, 0.0992], ["Pd", "9d", 0.5, 0, 0.5], ["Au", "18f", 0.2999, 0, 0], ["Au", "18h", 0.1655, 0.8345, 0.1806]], "relaxed_in": "r²SCAN", "starting_structure": "a calculated one from the Alexandria database"}, "values": {"sites": {"Au1": {"isomer_shift_mm_per_s": null, "quadrupole_splitting_mm_per_s": -1.77, "Vzz_1e21_V_per_m2": -16.5, "asymmetry": 0.22, "Vzz_axis": "at 23° to its shortest bond (to Pd)"}, "Au2": {"isomer_shift_mm_per_s": null, "quadrupole_splitting_mm_per_s": -2.3, "Vzz_1e21_V_per_m2": -20.5, "asymmetry": 0.59, "Vzz_axis": "at right angles to c"}}}, "ground_state": {"method": "r²SCAN", "program": "dft", "energy_above_hull_meV_per_atom": 10, "magnetic_order": "none"}, "notes_on_the_results": {"notes": ["The parameters are for atoms at rest. Velocities are for the γ ray of 77.3 keV. The splitting has the sign of eQVzz, for the ground level's tabulated quadrupole moment Q of +547 mb (Stone, IAEA, INDC(NDS)-0833, 2021). A site's number counts its element's sites in the structure's order.", "At Au1 the isomer shift comes out as +1.22 mm/s.", "At Au2 the isomer shift comes out as +1.31 mm/s.", "By Löwdin's projections in the DFT code, Au1's d orbitals hold 9.75 electrons, and dxy + dx²−y² − (dxz + dyz)/2 − dz² is +0.03, with z along the axis of Vzz; Au2's d orbitals hold 9.72 electrons, and dxy + dx²−y² − (dxz + dyz)/2 − dz² is +0.03, with z along the axis of Vzz. These counts move charge from anions to cations, so they compare only between sites with like neighbours, and to about 0.03 electron. A positive imbalance makes Vzz more positive, but uneven p orbitals, which aren't counted, often outweigh it.", "The isomer shift is against a source in Pt, from the density at the nucleus by a straight line that is fitted to the measured shifts of 12 sites. It misses those by nearly a fifth of their range, so the shift isn't given as a value."]}, "run_times": {"this_property": ["r²SCAN single point with electric field gradients (19 atoms, 9×9×9 k-mesh): 38 s on 16 vCPUs (Intel Xeon).", "r²SCAN single point with electric field gradients on a coarser k-mesh as a check (19 atoms, 7×7×7 k-mesh): 2.4 min on 4 vCPUs (Intel Xeon).", "r²SCAN single point (19 atoms, 7×7×7 k-mesh): 51 s on 16 vCPUs (Intel Xeon).", "Together these used 33 vCPU-minutes."]}}